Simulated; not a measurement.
{"formula": "Ti3Nb3GeSi2", "space_group": "P-62m", "property": "orbital make-up of the electronic states", "method": {"name": "r²SCAN, with Löwdin's projections of the states", "program": "our DFT code", "known_error": "In our tests on 61 crystals, our DFT code and VASP agreed within 0.05 eV on a centre and 1 point on a share nine times in ten, but another choice of orbitals often changes a share by 10 to 60% of itself, and typically moves a centre by 0.1 eV, or by 0.3 for an early metal's d and 0.7 for a metal's p."}, "notes": ["Our DFT code projects the states on free atoms' orbitals, made orthogonal by Löwdin's method, and our own script averages over energy, so counts and shares are approximate.", "A shell's centre is the mean energy of the middle 80% of its filled states, over all its element's atoms, and its marks are the means around their 10% and 90% points. Its count includes its share of the bonds, so a formally empty shell has one too.", "Energies are from the Fermi level, and states are counted down to −17 eV. A shell may have gaps between its marks, so its centre is a mean and needn't be a level. Weight in a distant band can pull a mark far out, and the centre too.", "Densities of states are of both spins, and are converged to about 5%, except beside narrow peaks and in dips. Those at the Fermi level are averaged over about 0.1 eV, so beside a steep edge they take in its tail.", "The rest of the states lies in shells that aren't named, such as most elements' outer s, or in no orbital, as between the atoms. Most metals' empty p shells aren't projected on, so their neighbours' counts and shares take in part of that weight."], "structure": {"cell": {"a": 6.85, "c": 3.557}, "sites": [["Ti", "3f", 0.258, 0, 0], ["Nb", "3g", 0.5824, 0, 0.5], ["Ge", "1b", 0, 0, 0.5], ["Si", "2c", "1/3", "2/3", 0]], "relaxed_in": "r²SCAN", "starting_structure": "a calculated one from the Open Quantum Materials Database"}, "values": {"filled_shells": {"Ti 3d": {"electrons_per_atom": 2.9, "centre_eV": -2.1, "lower_mark_eV": -5.0, "upper_mark_eV": -0.6}, "Nb 4d": {"electrons_per_atom": 4.4, "centre_eV": -2.34, "lower_mark_eV": -5.5, "upper_mark_eV": -0.9}, "Ge 4s": {"electrons_per_atom": 1.3, "centre_eV": -9.72, "lower_mark_eV": -10.5, "upper_mark_eV": -6.7}, "Ge 4p": {"electrons_per_atom": 3.1, "centre_eV": -3.55, "lower_mark_eV": -5.2, "upper_mark_eV": -1.9}, "Si 3p": {"electrons_per_atom": 3.0, "centre_eV": -3.56, "lower_mark_eV": -5.2, "upper_mark_eV": -2.1}}, "states_at_the_fermi_level_per_eV_per_atom": 0.61, "mean_states_per_eV_per_atom_in_ranges_from_the_fermi_level": {"−1.5 to 0 eV": 0.56, "−0.3 to 0 eV": 0.4, "0 to 0.3 eV": 1.25, "0 to 1.5 eV": 0.83}, "shares_at_the_fermi_level_percent": {"Ti 3d": 58, "Nb 4d": 32, "Si 3p": 3, "Ge 4p": 2, "the rest": 5}, "states_at_the_fermi_level_per_eV_per_atom_of_its_element": {"Ti 3d": 1.06, "Nb 4d": 0.58, "Ge 4s": 0.014, "Ge 4p": 0.11, "Si 3p": 0.072}}, "ground_state": {"method": "r²SCAN", "program": "our DFT code", "energy_above_hull_meV_per_atom": 19, "magnetic_order": "none"}, "notes_on_the_results": {"notes": ["Within 1.5 eV of the Fermi level the density of states, per eV and atom and averaged over about 0.1 eV, is highest (1.47) at +0.20 eV. It stays above half of that from +0.03 to +0.53 eV. Within 1.5 eV of the Fermi level it is lowest (0.23) at −0.35 eV."]}, "run_times": {"this_property": ["Our DFT code, r²SCAN single point with density of states (9 atoms, 360 k-points, 2,178-point k-mesh for the density of states): 63 s on 4 vCPUs (AMD EPYC)."]}}